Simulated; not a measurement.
{"formula": "Hf3VFe8", "space_group": "R3m", "property": "plasma frequency and Fermi velocity", "method": {"name": "r²SCAN", "program": "The DFT code and BoltzTraP2 26.3.1", "known_error": "In our tests on 28 metals, its plasma frequencies missed the measured ones by 13% in the median and were mostly too high, most of all in the magnets Fe and FeSn, at 1.7 and 2.6 times the measured."}, "notes": ["BoltzTraP2 interpolated the bands from 968 irreducible k-points. The sums over the Fermi surface are at 300 K, without spin–orbit coupling. The plasma frequency is Drude's, unscreened. All electrons are taken to have one mean free path λ, which isn't calculated. Correlations that make electrons heavier are left out.", "These are the figures of the magnetic order that is given, and can change much with that order.", "The remaining notes are on the crystal's structure and ground state.", "r²SCAN puts the magnetic metals Cr, Fe and Co too low in energy beside many of their compounds, so one that has been made can seem unstable, most of all where that element is among its competing phases.", "r²SCAN can give a metal moments that are too large, or that the real one lacks, and can choose the wrong order."], "values": {"plasma_frequency_eV": 3.28, "rms_fermi_velocity_1e5_m_per_s": 2.97, "resistivity_times_mean_free_path_1e-16_ohm_m2": 16.0, "lowest_plasma_frequency_eV": 3.1, "highest_plasma_frequency_eV": 3.36, "resistivity_times_mean_free_path_along_best_axis_1e-16_ohm_m2": 14.6, "resistivity_times_mean_free_path_along_worst_axis_1e-16_ohm_m2": 19.8, "spin_polarisation_of_current_percent": 52}, "structure": {"cell": {"a": 4.926, "c": 24.103}, "sites": [["Hf", "3a", 0, 0, 0], ["Hf", "3a", 0, 0, 0.1264], ["Hf", "3a", 0, 0, 0.5042], ["V", "3a", 0, 0, 0.6278], ["Fe", "3a", 0, 0, 0.3143], ["Fe", "3a", 0, 0, 0.8148], ["Fe", "9b", 0.1665, 0.8335, 0.3972], ["Fe", "9b", 0.1672, 0.8328, 0.8987]], "relaxed_in": "r²SCAN", "starting_structure": "a calculated one from the Alexandria database"}, "ground_state": {"method": "r²SCAN", "program": "dft", "energy_above_hull_meV_per_atom": 42, "magnetic_order": "ferrimagnetic"}, "notes_on_the_results": {"notes": ["The plasma frequency is 3.36 eV in the ab plane and 3.10 along c, with a root mean square of 3.28.", "The resistivity times λ is 14.6 × 10⁻¹⁶ Ω m² in the ab plane and 19.8 along c, with a harmonic mean of 16.0.", "The mean plasma frequency is 2.86 eV for the majority spin and 1.60 eV for the minority spin, which add in squares. In these sums the two spins have 0.24 and 0.42 states per eV and atom, with root-mean-square velocities of 4.29 and 1.82 × 10⁵ m/s. With one relaxation time, the current's spin polarisation is 52%, in favour of the majority spin."]}, "run_times": {"this_property": ["r²SCAN single point with band energies, 10 runs (12 atoms, 500 k-points, spin-polarised): from 40 s (bands at 58 k-points) to 3.4 min (bands at 323 k-points) on 16 vCPUs, summing to 16 min.", "BoltzTraP2, band interpolation and Boltzmann transport, 4 runs (12 atoms): from 7 s (16 bands, 132 irreducible k-points) to 17 s (18 bands, 968 irreducible k-points) on 4 vCPUs (AMD EPYC), summing to 41 s.", "Together these used 4.2 vCPU-hours."]}}